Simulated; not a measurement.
{"property": "hyperfine couplings of a paramagnetic defect, as ESR and ENDOR would see them", "host": "3C-SiC", "formula": "SiC", "defect": "Cr on a site of Si", "symbol": "Cr_Si", "charge": 1, "spin_S": "1/2", "method": "Every coupling is calculated by DFT, and not measured, in the plane-wave PAW program VASP 6.6.1 (a patched build), with the tensors as in Szász, Hornos, Marsman and Gali (Phys. Rev. B 88, 075202). Each is under its method's name: the screened hybrid HSE06; DD-PBE0, an unscreened hybrid with a share of 1/ε∞ = 0.153 of exact exchange (with ε∞ from r²SCAN in our DFT code); the meta-GGA r²SCAN; or the GGA PBEsol. With less exact exchange a trapped carrier tends to spread further. The cell has 216 sites, on r²SCAN's lattice from our DFT code, with the Γ point alone, a cutoff of 400 eV and the PAW files C, Cr_pv and Si_GW. The starting structure and the spin came from an earlier search over sites, shapes and spins, in r²SCAN and HSE06 in our DFT code. HSE06 relaxed it at that spin, aiming at forces under 0.05 eV/Å. Each method was then made self-consistent at that one structure and spin, from HSE06's orbitals. The contact term includes VASP's perturbative term for the core's polarisation at C and Cr, which VASP finds with a GGA's potential in every method. It leaves out the frozen core's polarisation at Si. The calculation is scalar-relativistic, with no spin–orbit coupling, and so has no g shift and no orbital term. It has no vibrations either. Nuclear spins, moments and abundances are from EasySpin's table, after Stone (IAEA INDC(NDS)-0658 and 0650).", "lab_check": "For transition-metal guests' own nuclei, the method missed its check against 28 measured couplings: HSE06's median error in a coupling's size was 39%, with 8 within 30%. DD-PBE0's was 39%, r²SCAN's 51% and PBEsol's 48%. Even the 16 d³ and d⁵ ions of V to Fe, which have little orbital moment, were all too small in size in HSE06, by 30 to 57%. The 5 d⁷ and d⁸ ions of Co, Ni and Cu, whose orbital term is left out, were all too large, by 15 to 216%. For nuclei other than transition-metal guests' own, the method passed its check against 73 measured couplings of 45 centres: HSE06's median error in a coupling's size was 7%, with 65 within 30%. DD-PBE0's was 7%, r²SCAN's 10% and PBEsol's 19%. HSE06's median error in 16 measured quadrupole couplings' sizes was 8%, and 58 of 71 centres had the point group of their source's model. Signs weren't checked, and many of the measured values were read from abstracts or from others' tables. Another 8 measured centres have no finished calculation.", "known_error": "In tests in HSE06 on a few centres, the largest coupling of the atom with the most spin changed by up to 7% in a cell twice as large (5 centres, in SiC, AlN, Si₃N₄ and HfO₂), by up to 3% with a higher cutoff and finer grids (9 centres), and by under 1% when relaxed further (10). In the first two of those tests, weaker couplings changed by up to 11% and 6%. All of those were at the Γ point. For five more centres in smaller cells of InGaZnO₄, In₂O₃ and ZnO, three of them at a mean-value point, the higher cutoff and finer grids changed none by over 4%. In narrower gaps the spin reaches further, and the errors are larger: for Se⁺ in Si, in PBEsol, 512 sites on a mesh changed the nearest Si's coupling by about 20%, and a weaker one by over a factor of two. Each PAW file was tested on a few small radicals or free ions, against all-electron X2C in PySCF in the same functional, with the coupling's operator by our own code. Each isotope below has VASP's error in a for the worst test with s-like spin, and for the worst with pure p or d spin, whose a comes from polarisation alone, where there was such a test. Those errors are percentages of the all-electron HSE06 value, and a positive one lies on the side away from zero. With p or d spin, much of r²SCAN's and PBEsol's difference from HSE06 in a is this error in the core's treatment, so b and the atoms' spins compare the functionals more fairly. The field gradients weren't tested in that way. Quadrupole couplings of B, Zn, Ga, Ge and In may be somewhat off. Searching 47 defects again, with three times the random moves, found a state that was over 0.1 eV lower at 5 of their 154 stable charges (3%), all in oxides.", "definitions": "Couplings are for H = S·A·I, with the state's whole spin S, and include the sign of the isotope's magnetic moment. The isotropic part a is the contact term. The axial part b is half of the dipolar principal value of largest size, so an axial tensor has a + 2b along its axis and a − b across it. At g = 2, 28.0 MHz splits a line by 1 mT. Vzz is the electric field gradient's principal value of largest size, and η is |Vxx − Vyy|/|Vzz|. In the methods other than HSE06, b and Vzz are from the principal values whose axes lie nearest to HSE06's. An atom's spin is the net spin, in electrons, of all the space that is nearer to it than to any other atom, so a vacancy's is shared among its neighbours. The parts by angular momentum are those within its PAW sphere, which misses much of a diffuse orbital and can take in some of a neighbour's. Places are in Å from the defect's middle. They and the axes are in the Cartesian frame of the primitive cell below. A small v is a vacancy.", "notes": ["For Cr in r²SCAN we replaced the core term by that atom's d spin times the ratio of the two in the other methods. ", "Spin lies in the d shell of Cr. Except in high-spin d⁵ and octahedral d³, the missing orbital term can change its couplings by up to a factor of three, or even their sign.", "No mesh was run in this host to show the one k-point's error. In most centres in 4H-SiC a mesh moves some shell's coupling by over a tenth in PBEsol, so some here are probably as rough."], "structure_in_HSE06": {"in_words": "One Cr lies on a 4-fold site of Si, with 4 C at 1.89 to 1.90 Å.", "atoms_as_element_x_y_z_spin": ["Cr 0.00 0.00 0.00 1.26", "C -1.11 1.09 -1.08 -0.06", "C -1.11 -1.09 1.08 -0.06", "C 1.11 1.09 1.09 -0.06", "C 1.11 -1.09 -1.08 -0.06"]}, "spin_on_all_atoms_by_element": {"HSE06": {"C": -0.32, "Cr": 1.26, "Si": 0.05}, "DD-PBE0": {"C": -0.24, "Cr": 1.18, "Si": 0.06}, "r²SCAN": {"C": -0.28, "Si": 0.07}, "PBEsol": {"C": -0.16, "Cr": 1.08, "Si": 0.08}}, "isotopes": {"⁵³Cr": {"I": "3/2", "γ/2π_MHz/T": -2.411, "Q_barn": -0.15, "natural_abundance_percent": 9.501, "tests_on_radicals": {"with pure d spin": {"all_electron_a_in_HSE06_MHz": 62.9, "VASP's_error_percent": {"HSE06": 1, "r²SCAN": 27, "PBEsol": 7}}}}, "¹³C": {"I": "1/2", "γ/2π_MHz/T": 10.708, "natural_abundance_percent": 1.07, "tests_on_radicals": {"with s-like spin": {"all_electron_a_in_HSE06_MHz": 288, "VASP's_error_percent": {"HSE06": 1, "r²SCAN": 9, "PBEsol": 5}}, "with pure p spin": {"all_electron_a_in_HSE06_MHz": 83.2, "VASP's_error_percent": {"HSE06": 5, "r²SCAN": 40, "PBEsol": 19}}, "VASP's_error_in_b_in_HSE06_percent": 3}}, "²⁹Si": {"I": "1/2", "γ/2π_MHz/T": -8.465, "natural_abundance_percent": 4.6832, "tests_on_radicals": {"with s-like spin": {"all_electron_a_in_HSE06_MHz": -416, "VASP's_error_percent": {"HSE06": 1, "r²SCAN": -5, "PBEsol": 2}}, "with pure p spin": {"all_electron_a_in_HSE06_MHz": -145, "VASP's_error_percent": {"HSE06": 3, "r²SCAN": -15, "PBEsol": 8}}, "VASP's_error_in_b_in_HSE06_percent": -1}}}, "about_the_shells": "No symmetry was imposed on the runs. The approximate point group has those of the crystal's operations that keep the nearby atoms within 0.07 Å (0.2 Å in a flexible network, if its bonds match), and the main spins and their couplings within 15%, in HSE06 or on a mesh if one was run. Spins and tensors are averaged over it, since the supercell and its k-point often have less symmetry than the defect. Where they split like nuclei by more than that, the group found is too low. A shell is the nuclei of one element that lie about as far from the defect's middle and whose principal values match within about 5% of the largest, by symmetry or by chance. Its values are their mean, and its place, neighbours and axis are those of one of them. Only the defect's own atoms, those with the most spin and the most strongly coupled are given, and none that lies nearly as close to the defect's image in the next cell. The values are for one frozen structure, whose spin can be gathered on fewer atoms than ESR finds. A real centre that hops or tunnels between like distortions shows their average, and one on another of the host's sites may differ.", "approximate_point_group": "D2d", "shells": [{"nucleus": "⁵³Cr", "count": 1, "role": "the defect's own and the one with the most spin in HSE06", "place_Å": "0.00 0.00 0.00", "neighbours": "4 C at 1.89 to 1.90 Å", "spin_on_each_atom": {"HSE06": 1.263, "DD-PBE0": 1.181, "r²SCAN": 1.216, "PBEsol": 1.079}, "spin_in_its_sphere_in_HSE06": {"s": 0.013, "p": -0.01, "d": 1.245}, "isotropic_a_MHz": {"DD-PBE0": 16.7, "r²SCAN": 4.77}, "core's_part_of_a_in_HSE06_MHz": 70.2, "axial_b_MHz": {"HSE06": 23.5, "DD-PBE0": 22.5, "r²SCAN": 19.0, "PBEsol": 19.9}, "principal_values_in_HSE06_MHz": [63.4, -7.22, -7.22], "axis_of_b_in_HSE06": "1.00 0.00 0.00", "quadrupole_coupling_eQVzz/h_MHz": {"DD-PBE0": -26.3, "r²SCAN": -22.6, "PBEsol": -21.7}, "η_in_HSE06": 0.0}, {"nucleus": "¹³C", "count": 4, "place_Å": "1.11 1.09 1.09", "from_the_nearest_atom_with_the_most_spin_Å": 1.9, "neighbours": "1 Cr at 1.90 Å and 3 Si at 1.90 to 1.92 Å", "spin_on_each_atom": {"HSE06": -0.06, "DD-PBE0": -0.042, "r²SCAN": -0.042, "PBEsol": -0.021}, "spin_in_its_sphere_in_HSE06": {"s": -0.006, "p": -0.044}, "isotropic_a_MHz": {"DD-PBE0": -23.9, "r²SCAN": -25.0}, "core's_part_of_a_in_HSE06_MHz": 8.52, "axial_b_MHz": {"HSE06": 2.81, "DD-PBE0": 2.24, "r²SCAN": 2.2, "PBEsol": 1.67}, "principal_values_in_HSE06_MHz": [-34.6, -31.0, -24.4], "axis_of_b_in_HSE06": "0.00 -0.71 0.71"}, {"nucleus": "²⁹Si", "count": 8, "place_Å": "-2.20 2.19 0.02", "from_the_nearest_atom_with_the_most_spin_Å": 3.1, "neighbours": "4 C at 1.88 to 1.90 Å", "spin_on_each_atom": {"HSE06": 0.008, "DD-PBE0": 0.009, "r²SCAN": 0.01, "PBEsol": 0.01}, "spin_in_its_sphere_in_HSE06": {"s": 0.003, "p": 0.005, "d": -0.001}, "isotropic_a_MHz": {"DD-PBE0": -24.4, "r²SCAN": -28.4}, "axial_b_MHz": {"HSE06": -1.73, "DD-PBE0": -1.81, "r²SCAN": -1.88, "PBEsol": -2.0}, "principal_values_in_HSE06_MHz": [-27.1, -22.1, -21.7], "axis_of_b_in_HSE06": "0.68 -0.60 -0.42"}, {"nucleus": "²⁹Si", "count": 4, "place_Å": "-0.02 -2.19 -2.19", "from_the_nearest_atom_with_the_most_spin_Å": 3.09, "neighbours": "4 C at 1.88 to 1.92 Å", "spin_on_each_atom": {"HSE06": -0.003, "DD-PBE0": -0.003, "r²SCAN": -0.003, "PBEsol": -0.001}, "spin_in_its_sphere_in_HSE06": {"p": -0.002, "d": -0.001}, "isotropic_a_MHz": {"DD-PBE0": -3.98, "r²SCAN": -5.37}, "axial_b_MHz": {"HSE06": 0.83, "DD-PBE0": 0.78, "r²SCAN": 0.87, "PBEsol": 0.52}, "principal_values_in_HSE06_MHz": [-5.5, -4.63, -2.58], "axis_of_b_in_HSE06": "0.75 0.46 0.46"}, {"nucleus": "¹³C", "count": 4, "place_Å": "1.09 3.26 3.26", "from_the_nearest_atom_with_the_most_spin_Å": 4.74, "neighbours": "4 Si at 1.88 to 1.90 Å", "spin_on_each_atom": {"HSE06": -0.006, "DD-PBE0": -0.006, "r²SCAN": -0.007, "PBEsol": -0.005}, "spin_in_its_sphere_in_HSE06": {"p": -0.004}, "isotropic_a_MHz": {"DD-PBE0": -0.89, "r²SCAN": -1.51}, "axial_b_MHz": {"HSE06": -0.48, "DD-PBE0": -0.41, "r²SCAN": -0.59, "PBEsol": -0.35}, "principal_values_in_HSE06_MHz": [-2.18, -0.8, -0.69], "axis_of_b_in_HSE06": "0.14 0.70 0.70"}, {"nucleus": "¹³C", "count": 8, "place_Å": "-1.09 1.09 3.27", "from_the_nearest_atom_with_the_most_spin_Å": 3.62, "neighbours": "4 Si at 1.88 to 1.89 Å", "spin_on_each_atom": {"HSE06": 0.0, "DD-PBE0": 0.0, "r²SCAN": -0.001, "PBEsol": 0.0}, "isotropic_a_MHz": {"HSE06": 0.6, "DD-PBE0": 0.61, "r²SCAN": 0.56}, "core's_part_of_a_in_HSE06_MHz": 0.07, "axial_b_MHz": {"HSE06": 0.5, "DD-PBE0": 0.48, "r²SCAN": 0.42, "PBEsol": 0.46}, "principal_values_in_HSE06_MHz": [1.61, 0.17, 0.03], "axis_of_b_in_HSE06": "-0.24 0.36 0.90"}, {"nucleus": "²⁹Si", "count": 4, "place_Å": "0.00 0.00 -4.36", "from_the_nearest_atom_with_the_most_spin_Å": 4.36, "neighbours": "4 C at 1.88 to 1.89 Å", "spin_on_each_atom": {"HSE06": 0.0, "DD-PBE0": 0.0, "r²SCAN": 0.0, "PBEsol": 0.0}, "isotropic_a_MHz": {"DD-PBE0": -0.87, "r²SCAN": -1.16}, "axial_b_MHz": {"HSE06": -0.23, "DD-PBE0": -0.24, "r²SCAN": -0.25, "PBEsol": -0.24}, "principal_values_in_HSE06_MHz": [-1.26, -0.58, -0.54], "axis_of_b_in_HSE06": "0.00 0.00 1.00"}, {"nucleus": "¹³C", "count": 4, "place_Å": "-3.28 1.09 1.09", "from_the_nearest_atom_with_the_most_spin_Å": 3.62, "neighbours": "4 Si at 1.88 to 1.89 Å", "spin_on_each_atom": {"HSE06": -0.003, "DD-PBE0": -0.004, "r²SCAN": -0.007, "PBEsol": -0.005}, "spin_in_its_sphere_in_HSE06": {"p": -0.002}, "isotropic_a_MHz": {"HSE06": -1.0, "DD-PBE0": -1.02, "r²SCAN": -1.78}, "core's_part_of_a_in_HSE06_MHz": 0.43, "axial_b_MHz": {"HSE06": 0.15, "DD-PBE0": 0.04, "r²SCAN": -0.25, "PBEsol": -0.1}, "principal_values_in_HSE06_MHz": [-1.16, -1.13, -0.7], "axis_of_b_in_HSE06": "0.97 -0.17 -0.17"}], "agreement_between_methods": {"about": "Each is against HSE06. The overlap is 1 − Σ|s − s′|/Σ(|s| + |s′|) over all atoms, and is 1 where their spins are the same. The counts and the mean are over the shells above that have a principal value of 5 MHz or more in HSE06, and the mean is of the changes' sizes, in the principal value whose axis lies nearest to that of HSE06's largest.", "DD-PBE0": {"overlap_of_the_atoms'_spins": 0.94, "shells_with_the_same_sign_of_a": "4 of 4", "same_strongest_shell": true, "mean_change_in_the_largest_principal_value_percent": 9}, "r²SCAN": {"overlap_of_the_atoms'_spins": 0.94, "shells_with_the_same_sign_of_a": "4 of 4", "same_strongest_shell": true, "mean_change_in_the_largest_principal_value_percent": 25}, "PBEsol": {"overlap_of_the_atoms'_spins": 0.86, "shells_with_the_same_sign_of_a": "4 of 4", "same_strongest_shell": true, "mean_change_in_the_largest_principal_value_percent": 19}}, "host_crystal": {"space_group": "F-43m", "primitive_cell_Å": ["2.1783 -2.1783 0.0000", "-2.1783 0.0000 -2.1783", "2.1783 2.1783 0.0000"], "supercell_matrix": [[-3, 0, 3], [-3, 0, -3], [-3, -6, -3]], "nearest_image_Å": 13.1}, "run_times": ["a rough start in PBEsol or PBEsol+U, an HSE06 relaxation, and the couplings in HSE06 and then in the three other methods, in VASP (216 atoms): 39,703 s on 16 vCPUs (AMD EPYC)."]}